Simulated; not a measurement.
{"formula": "TiVC", "space_group": "P3m1", "property": "plasma frequency and Fermi velocity", "method": {"name": "r²SCAN", "program": "The DFT code and BoltzTraP2 26.3.1", "known_error": "In our tests on 28 metals, its plasma frequencies missed the measured ones by 13% in the median and were mostly too high, most of all in the magnets Fe and FeSn, at 1.7 and 2.6 times the measured."}, "notes": ["BoltzTraP2 interpolated the bands from 656 irreducible k-points. The sums over the Fermi surface are at 300 K, without spin–orbit coupling. The plasma frequency is Drude's, unscreened. All electrons are taken to have one mean free path λ, which isn't calculated. Correlations that make electrons heavier are left out.", "These are the figures of the magnetic order that is given, and can change much with that order."], "caution": "The crystal's structure or ground state is in some doubt; see the notes after the results.", "values": {"plasma_frequency_eV": 3.12, "rms_fermi_velocity_1e5_m_per_s": 2.67, "resistivity_times_mean_free_path_1e-16_ohm_m2": 14.2, "lowest_plasma_frequency_eV": 2.64, "highest_plasma_frequency_eV": 3.33, "resistivity_times_mean_free_path_along_best_axis_1e-16_ohm_m2": 13.0, "resistivity_times_mean_free_path_along_worst_axis_1e-16_ohm_m2": 17.6, "spin_polarisation_of_current_percent": -41}, "structure": {"cell": {"a": 2.958, "c": 4.703}, "sites": [["Ti", "1a", 0, 0, 0], ["V", "1b", "1/3", "2/3", 0.4965], ["C", "1c", "2/3", "1/3", 0.2646]], "relaxed_in": "r²SCAN", "starting_structure": "a calculated one from the Alexandria database"}, "ground_state": {"method": "r²SCAN", "program": "dft", "energy_above_hull_meV_per_atom": 97, "magnetic_order": "ferromagnetic"}, "notes_on_the_results": {"notes": ["The plasma frequency is 3.33 eV in the ab plane and 2.64 along c, with a root mean square of 3.12.", "The resistivity times λ is 13.0 × 10⁻¹⁶ Ω m² in the ab plane and 17.6 along c, with a harmonic mean of 14.2.", "The mean plasma frequency is 1.70 eV for the majority spin and 2.62 eV for the minority spin, which add in squares. In these sums the two spins have 0.20 and 0.42 states per eV and atom, with root-mean-square velocities of 2.58 and 2.71 × 10⁵ m/s. With one relaxation time, the current's spin polarisation is 41%, in favour of the minority spin.", "The remaining notes are on the crystal's structure and ground state.", "DFT often gives a metal weak moments that the real one lacks, so this one's may not be real."]}, "run_times": {"this_property": ["r²SCAN single point with band energies, 3 runs (3 atoms, 6,776 k-points, spin-polarised): from 9 s (bands at 231 k-points) to 16 s (bands at 320 k-points) on 16 vCPUs (AMD EPYC), summing to 41 s.", "BoltzTraP2, band interpolation and Boltzmann transport, 2 runs (3 atoms, 5 bands): 5 s (231 irreducible k-points) and 7 s (656 irreducible k-points) on 4 vCPUs (AMD EPYC).", "Together these used 12 vCPU-minutes."]}}